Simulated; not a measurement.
{"formula": "Ag4InP10", "space_group": "R3m", "property": "surface energy and work function", "of": {"face": "(0 0 0 1)", "terminations": ["Ag3P, with 3 P at 0.72 Å beneath it as cut", "Ag, with 3 P at 0.09 Å beneath it as cut"]}, "method": {"name": "r²SCAN on a slab", "program": "dft", "known_error": "In our r²SCAN tests, work functions were 0.2 eV too low on average and up to 0.7 (37 faces of 16 crystals), and five elements' mean surface energies within 21% of measurement; compounds' are untested."}, "notes": ["The surface stress is rough: in our test on one face of a metal, it went from 0.8 to 1.9 N/m with the mesh and the thickness.", "The cut breaks 8.3 Ag–P (2.45 to 2.55 Å) bonds per nm², for the two new faces together.", "The slab's two sides differ, so its energy and stress are their means, and any pair of numbers is in the order of the terminations.", "The slab is bare and stoichiometric. A learned potential (PET-OMat) chose its cut and starting positions, from which r²SCAN relaxed it, with its middle held. A reconstruction may have been missed, and no other thickness was tried."], "structure": {"cell": {"a": 7.476, "c": 18.767}, "sites": [["Ag", "3a", 0, 0, 0], ["Ag", "9b", 0.1321, 0.8679, 0.4629], ["In", "3a", 0, 0, 0.5875], ["P", "3a", 0, 0, 0.1305], ["P", "9b", 0.1559, 0.8441, 0.3283], ["P", "9b", 0.1736, 0.8264, 0.8347], ["P", "9b", 0.1756, 0.8244, 0.9513]], "relaxed_in": "r²SCAN", "starting_structure": "a guess, made by putting other elements into another crystal's structure, and relaxing or resizing it with learned potentials", "slab": {"atoms": 30, "thickness_A": 12.5, "surface_cell": {"a": 7.48, "b": 7.48, "gamma": 120.0}}}, "values": {"mean_surface_energy_J_per_m2": 0.5, "work_function_eV": [4.46, 5.52], "mean_tensile_surface_stress_averaged_over_directions_N_per_m": -0.4, "outer_atoms_move_out_from_slab_middle_A": [{"Ag": -0.23, "P": 0.13}, {"Ag": -0.45}]}, "ground_state": {"method": "r²SCAN", "program": "dft", "energy_above_hull_meV_per_atom": 21, "magnetic_order": "none"}, "notes_on_the_results": {"notes": ["The remaining notes are on the crystal's structure and ground state.", "The ground state's Fermi level lies about 0.6 eV below a gap of about 0.7 eV, with 1 hole between them for every 15 atoms."]}, "run_times": {"this_property": ["The learned potential PET-OMat, first guess at the structure, which DFT may not use (15 atoms): 8 s on 4 vCPUs (AMD EPYC).", "The learned potential PET-OMat, screening and relaxations of candidate slabs, 3 runs (at most 112 atoms): from 1.8 min (1 face) to 3.5 min (12 faces) on 16 vCPUs (AMD EPYC), summing to 7.3 min.", "r²SCAN relaxation in a fixed cell, 3 runs (cell with vacuum): from 18 s (30 atoms, 25 k-points, 4 steps) to 2.4 min (45 atoms, 20 k-points, 7 steps) on 16 vCPUs, summing to 3.1 min.", "r²SCAN single point, 6 runs: from 30 s (30 atoms, 64 k-points, cell with vacuum) to 2.1 min (15 atoms, 864 k-points) on 16 vCPUs (Intel Xeon), summing to 8.5 min.", "Together these used 5.1 vCPU-hours.", "These runs were for 3 cuts of its faces together."]}}